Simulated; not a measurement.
{"formula": "SnNb3S6", "space_group": "P6_3/mcm", "property": "electric field gradients and quadrupole couplings", "method": {"name": "r²SCAN", "program": "dft", "known_error": "In our tests on 74 crystals, 83 quadrupole couplings of various elements lay typically 10% from the measured ones, and within 25% four times in five, though small ones can be far off."}, "notes": ["The gradients are for atoms at rest. Vzz is the tensor's principal value of largest size. A coupling is the size of eQVzz/h, for the isotope's tabulated quadrupole moment Q (Stone, IAEA, INDC(NDS)-0833, 2021). A site's number counts its element's sites in the structure's order.", "Spin–orbit coupling is left out, which can move the gradients at and beside Sn. In our tests it moved some heavy elements' by next to nothing, and Bi's in Bi₂Se₃ by over half."], "caution": "Some of these results are doubtful; see the notes after them.", "values": {"sites": {"Sn": {"Vzz_1e21_V_per_m2": -1.76, "asymmetry": 0.0}, "Nb1": {"Vzz_1e21_V_per_m2": -5.28, "asymmetry": 0.0, "Vzz_axis": "along c", "isotope": "93Nb", "quadrupole_coupling_size_MHz": 40.9, "highest_NQR_line_MHz": 6.81}, "Nb2": {"Vzz_1e21_V_per_m2": -2.78, "asymmetry": 0.0, "Vzz_axis": "along c", "isotope": "93Nb", "quadrupole_coupling_size_MHz": 21.5, "highest_NQR_line_MHz": 3.58}, "S": {"Vzz_1e21_V_per_m2": 2.91, "asymmetry": 0.66, "isotope": "33S", "quadrupole_coupling_size_MHz": 4.88, "highest_NQR_line_MHz": 2.61}}}, "structure": {"cell": {"a": 5.827, "c": 14.479}, "sites": [["Sn", "2b", 0, 0, 0], ["Nb", "2a", 0, 0, 0.25], ["Nb", "4c", "1/3", "2/3", 0.25], ["S", "12k", 0.3347, 0, 0.1428]], "relaxed_in": "r²SCAN", "starting_structure": "a calculated one from the Materials Project"}, "ground_state": {"method": "r²SCAN", "program": "dft", "energy_above_hull_meV_per_atom": 0, "magnetic_order": "none"}, "notes_on_the_results": {"notes": ["By Löwdin's projections, Nb1's d orbitals hold 4.12 electrons, and dxy + dx²−y² − (dxz + dyz)/2 − dz² is −0.04, with z along the axis of Vzz; Nb2's d orbitals hold 4.15 electrons, and dxy + dx²−y² − (dxz + dyz)/2 − dz² is +0.09, with z along the axis of Vzz. These counts move charge from anions to cations, so they compare only between sites with like neighbours, and to about 0.03 electron. A positive imbalance makes Vzz more positive, but uneven p orbitals, which aren't counted, often outweigh it.", "At Sn and S, a coarser mesh of k-points may change the gradient by up to a quarter, or by 0.04 × 10²¹ V/m² where it is small."]}, "run_times": {"this_property": ["r²SCAN single point with electric field gradients, 2 runs (20 atoms): 8 s (324 k-points) and 10 s (605 k-points) on 16 vCPUs (AMD EPYC).", "r²SCAN single point (20 atoms, 324 k-points): 13 s on 16 vCPUs (AMD EPYC).", "Together these used 8.3 vCPU-minutes."]}}